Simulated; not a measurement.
{"material": "rock-salt MgO with 4 Zn for Mg in 16 formula units, with its cations in a quasi-random order, stress-free", "wanted": "its energy against competing phases", "series": ["rock-salt MgO with 4 M for Mg in 16 formula units, with its cations in a quasi-random order, stress-free: M changes", "rock-salt MgO with n times 1 Zn for Mg, with its cations in a quasi-random order, stress-free: the share changes", "rock-salt MO with 4 Zn for M in 16 formula units, with its cations in a quasi-random order, stress-free: M changes"], "method": "Plane-wave PAW DFT in VASP 6.6.1 (a patched build, r10), at 0 K and without spin, in a neutral periodic cell, Mg₁₂Zn₄O₁₆. It has a cutoff of 600 eV, mostly the GW potentials, a correction for Pulay stress, and 16 k-points, moved a quarter of a step off Γ. Its cations' order is the one in that cell whose pair correlations are nearest to a random alloy's. The learned potential PET-MAD searched for distortions from 34 shaken starts, and PBEsol relaxed its lowest minimum. Each functional relaxed the atoms and the lattice itself, and went on downhill wherever a vibration at Γ was unstable, alone or with a strain, whose stiffness was taken from the learned potential. So only distortions with this cell's period were tried. Each other phase has its own search and relaxations, in a cell and on a k-mesh of its own. The wurtzite cell had no test of its vibrations in DFT. HSE06's energies are for the r²SCAN+rVV10 structures, as PBEsol's on a fine k-mesh plus the hybrid's change from it on a coarse one.", "definitions": "A formula unit is that of the undoped host, MgO, with its share of any added or missing atoms. Energies have no zero-point or thermal part, and no surfaces. A cell's framework is the bonds of the cations on Mg's sites, up to 1.3 times each one's mean length. The cell counts as its phase while it keeps most of the ideal framework's bonds, gains few others, and keeps roughly its shape, so it may be tilted, distorted, or rebuilt around a dopant. Coordinations are Hoppe's effective ones. Wurtzite includes its flattened form, in which each atom has five bonds. Other compounds of these elements, which weren't tried, may lie lower.", "known_errors": ["Against measurements, where the first method is judged by marks that were set beforehand.", "Whether (Be,Mg)O films grow as rock salt or as wurtzite, in r²SCAN+rVV10, PBEsol, the LDA and HSE06: it's right in 2, 2, 2 and 2 of 2 (mark 100%). That passes.", "No energy of splitting has a check against measurements.", "In four cases, finer k-meshes moved these energies by up to 1.5 meV per formula unit (6% of that difference), and HSE06's by up to 4 meV (1% of that one).", "A doped cell is one arrangement, and not an average over them. So the arrangement, and the cell's shape, can decide the sign of a change, and of a trend with the share.", "The learned potential slightly favours polar forms. Of the first 135 cells that were searched again from another seed, two ended lower, by 1 and 4 meV per formula unit. "], "a_formula_unit_could_split_into": {"rock-salt MgO": 0.75, "wurtzite ZnO": 0.25}, "the wurtzite phase's energy over the rock-salt one's, in meV per formula unit": {"r²SCAN+rVV10": 110.0, "PBEsol": 79.8, "LDA": 105.3, "HSE06": 47.7, "methods_agree_on_the_sign": "yes"}, "its energy over the compounds into which it could split, in meV per formula unit": {"r²SCAN+rVV10": 34.3, "PBEsol": 47.5, "LDA": 45.3, "HSE06": 62.0, "methods_agree_on_the_sign": "yes"}, "changes": {"from": "rock-salt MgO, stress-free", "the wurtzite phase's energy over the rock-salt one's, in meV per formula unit": {"r²SCAN+rVV10": -45.3, "PBEsol": -53.0, "LDA": -57.0, "HSE06": -55.0, "methods_agree_on_the_sign": "yes"}}, "each_phase_in_r²SCAN+rVV10": {"rock-salt": {"space_group": "Fmm2", "a_b_c_A": [4.206, 4.206, 4.205], "volume_per_formula_unit_A3": 18.6, "mean_bond_A_and_coordination": {"Mg": [2.096, 6.0], "Zn": [2.124, 6.0]}, "framework's_bonds": {"ideal": 96, "lost": 0, "new": 0}, "largest_shift_from_an_ideal_site_A": 0.04, "HSE06_gap_eV": 5.05}, "wurtzite": {"space_group": "P1", "a_b_c_A": [3.463, 3.466, 4.218], "volume_per_formula_unit_A3": 21.93, "mean_bond_A_and_coordination": {"Mg": [2.03, 4.9], "Zn": [2.052, 4.8]}, "framework's_bonds": {"ideal": 64, "lost": 0, "new": 16}, "largest_shift_from_an_ideal_site_A": 0.49, "HSE06_gap_eV": 4.4}, "rock-salt MgO": {"space_group": "Fm-3m", "a_b_c_A": [4.187, 4.187, 4.187], "volume_per_formula_unit_A3": 18.35, "mean_bond_A_and_coordination": {"Mg": [2.093, 6.0]}, "framework's_bonds": {"ideal": 48, "lost": 0, "new": 0}, "largest_shift_from_an_ideal_site_A": 0.0, "HSE06_gap_eV": 6.66}, "wurtzite ZnO": {"space_group": "P6_3mc", "a_b_c_A": [3.227, 3.229, 5.207], "volume_per_formula_unit_A3": 23.5, "mean_bond_A_and_coordination": {"Zn": [1.969, 4.0]}, "framework's_bonds": {"ideal": 16, "lost": 0, "new": 0}, "largest_shift_from_an_ideal_site_A": 0.03, "HSE06_gap_eV": 2.57}}, "run_times": ["a search with the learned potential PET-MAD, 4 runs (8 to 32 atoms): 26 to 82 s each on 16 vCPUs (AMD EPYC, Intel Xeon).", "PBEsol relaxation in VASP, 4 runs (32 atoms): 45 to 119 s each on 32 vCPUs (AMD EPYC).", "PBEsol forces on displaced atoms in VASP, 5 runs (32 atoms): 540 to 580 s each on 32 vCPUs (AMD EPYC).", "r²SCAN+rVV10 relaxation in VASP, 2 runs (32 atoms): 407 to 1,132 s each on 32 vCPUs (AMD EPYC).", "PBEsol permittivity and Born charges by perturbation theory in VASP, 2 runs (32 atoms): 418 to 550 s each on 32 vCPUs (AMD EPYC, Intel Xeon).", "r²SCAN+rVV10 forces on displaced atoms in VASP, 4 runs (32 atoms): 337 to 613 s each on 32 vCPUs (AMD EPYC, Intel Xeon).", "r²SCAN+rVV10 forces on a crystal that slides across the grid in VASP, 2 runs (32 atoms): 336 to 793 s each on 16 vCPUs (AMD EPYC).", "r²SCAN+rVV10 relaxation under constant forces in VASP (32 atoms): 712 s on 32 vCPUs (AMD EPYC).", "r²SCAN+rVV10 levels on a fine mesh in VASP (32 atoms): 299 s on 32 vCPUs (AMD EPYC).", "PBEsol relaxation under constant forces in VASP (32 atoms): 135 s on 32 vCPUs (AMD EPYC).", "PBEsol levels on a fine mesh in VASP, 3 runs (32 atoms): 158 to 201 s each on 32 vCPUs (AMD EPYC).", "LDA relaxation in VASP, 2 runs (32 atoms): 50 to 223 s each on 32 vCPUs (AMD EPYC).", "LDA forces on displaced atoms in VASP, 2 runs (32 atoms): 102 to 360 s each on 32 vCPUs (AMD EPYC, Intel Xeon).", "LDA permittivity and Born charges by perturbation theory in VASP (32 atoms): 389 s on 32 vCPUs (Intel Xeon).", "LDA relaxation under constant forces in VASP (32 atoms): 88 s on 32 vCPUs (AMD EPYC).", "LDA levels on a fine mesh in VASP (32 atoms): 127 s on 32 vCPUs (AMD EPYC).", "HSE06 single point in VASP, 4 runs (8 to 32 atoms): 93 to 1,020 s each on 32 vCPUs (AMD EPYC, Intel Xeon).", "dielectric-dependent hybrid single point in VASP (32 atoms): 996 s on 32 vCPUs (AMD EPYC).", "PBEsol relaxation in VASP, 4 runs (8 to 16 atoms): 9 to 29 s each on 16 vCPUs (AMD EPYC, Intel Xeon).", "PBEsol forces on displaced atoms in VASP (16 atoms): 86 s on 16 vCPUs (AMD EPYC).", "r²SCAN+rVV10 relaxation in VASP, 2 runs (8 to 16 atoms): 81 to 439 s each on 16 vCPUs (AMD EPYC, Intel Xeon).", "PBEsol permittivity and Born charges by perturbation theory in VASP (16 atoms): 111 s on 16 vCPUs (Intel Xeon).", "r²SCAN+rVV10 forces on displaced atoms in VASP (16 atoms): 383 s on 16 vCPUs (AMD EPYC).", "LDA relaxation in VASP, 2 runs (8 to 16 atoms): 22 to 36 s each on 16 vCPUs (AMD EPYC, Intel Xeon).", "LDA forces on displaced atoms in VASP (16 atoms): 42 s on 16 vCPUs (AMD EPYC).", "PBEsol levels on a fine mesh in VASP, 2 runs (8 to 16 atoms): 38 to 85 s each on 16 vCPUs (AMD EPYC, Intel Xeon)."]}